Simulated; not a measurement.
{"formula": "Ba4IrPd", "space_group": "C2/c", "property": "plasma frequency and Fermi velocity", "method": {"name": "r²SCAN+rVV10", "program": "The DFT code and BoltzTraP2 26.3.1", "known_error": "In our tests on 28 metals, its plasma frequencies missed the measured ones by 13% in the median and were mostly too high, most of all in the magnets Fe and FeSn, at 1.7 and 2.6 times the measured."}, "notes": ["BoltzTraP2 interpolated the bands from 2245 irreducible k-points. The sums over the Fermi surface are at 300 K, without spin–orbit coupling, averaged over magnetic domains. The plasma frequency is Drude's, unscreened. All electrons are taken to have one mean free path λ, which isn't calculated. Correlations that make electrons heavier are left out.", "These are the figures of the magnetic order that is given, and can change much with that order."], "caution": "The crystal's structure or ground state is in some doubt; see the notes after the results.", "values": {"plasma_frequency_eV": 1.45, "rms_fermi_velocity_1e5_m_per_s": 2.54, "resistivity_times_mean_free_path_1e-16_ohm_m2": 66.5, "lowest_plasma_frequency_eV": 1.16, "highest_plasma_frequency_eV": 1.69, "resistivity_times_mean_free_path_along_best_axis_1e-16_ohm_m2": 51.8, "resistivity_times_mean_free_path_along_worst_axis_1e-16_ohm_m2": 94.6}, "structure": {"cell": {"a": 9.12, "b": 17.78, "c": 7.728, "beta": 126.06}, "sites": [["Ba", "8f", 0.2396, 0.1834, 0.2518], ["Ba", "8f", 0.2399, 0.0507, 0.7378], ["Ir", "4e", 0, 0.0794, 0.25], ["Pd", "4e", 0, 0.5742, 0.25]], "relaxed_in": "r²SCAN+rVV10", "starting_structure": "a calculated one from the Alexandria database"}, "ground_state": {"method": "r²SCAN+rVV10", "program": "dft", "energy_above_hull_meV_per_atom": 61, "magnetic_order": "antiferromagnetic"}, "notes_on_the_results": {"notes": ["The plasma frequency is 1.69 eV at 6° from the normal to the ab plane, 1.46 along b and 1.16 at 6° from a, with a root mean square of 1.45. On their own k-mesh, these sums have 0.53 states per eV and atom at the Fermi level.", "The resistivity times λ is 51.8 × 10⁻¹⁶ Ω m² at 3° from the normal to the ab plane, 65.6 along b and 94.6 at 3° from a, with a harmonic mean of 66.5.", "The remaining notes are on the crystal's structure and ground state.", "Each spin is spread over several atoms or lies between them. The spin density's absolute value adds up to 0.95 μB per formula unit, and the moments within atomic spheres, without their signs, to 0.07. The state that counts as parallel spins has a net moment of 0.67 μB per formula unit. DFT often gives a metal weak moments that the real one lacks, so this one's may not be real.", "In its magnetic order, a distortion strains the crystal by up to 0.3% and shifts atoms by up to 0.02 Å, which is averaged out in the structure that is given.", "A further run with spin–orbit coupling ended with markedly other moments than the ground state's, which may or may not be the coupling's doing.", "Another opposed order of its spins, which wasn't relaxed, may lie as low, and would have somewhat different moments and bands."]}, "run_times": {"this_property": ["r²SCAN+rVV10 single point with band energies, 17 runs (24 atoms, 112 k-points, spin-polarised): from 5.0 min (bands at 321 k-points) to 26 min (bands at 320 k-points) on 16 vCPUs (Intel Xeon), summing to 3.2 h.", "BoltzTraP2, band interpolation and Boltzmann transport, 5 runs (24 atoms, 20 bands): from 2 s (46 irreducible k-points) to 46 s (2,245 irreducible k-points) on 16 vCPUs, summing to 61 s.", "Together these used 52 vCPU-hours."]}}